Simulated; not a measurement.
{"formula": "KTl2I3", "space_group": "Immm", "property": "refractive index and optical absorption", "method": {"name": "r²SCAN with spin–orbit coupling, by independent particles, with the shift that would give HSE06's gap without the coupling, and without excitons, local fields or phonons", "program": "dft", "known_error": "In our tests it missed 15 measured gaps of compounds of Tl, Pb or Bi by 0.4 eV on average, mostly too low, and eight refractive indices were 4% too high."}, "notes": ["Each transition is smeared by 0.1 eV, which limits how well an onset is placed.", "In our tests on five halides of Tl or Pb, HSE06's gap with the coupling was 0.4 to 1.0 eV narrower than the measured one.", "The remaining notes are on the crystal's structure and ground state.", "Without spin–orbit coupling, the gap in r²SCAN+rVV10 of a halide of Tl or Pb is typically about 10% too narrow.", "With spin–orbit coupling a gap in r²SCAN+rVV10 is usually too narrow, so it needn't be nearer the real one than the gap without."], "values": {"refractive_index_at_long_wavelengths": 2.21, "electronic_permittivity": 4.87, "refractive_index_at_589_nm": 2.38, "refractive_index_at_589_nm_by_polarisation": {"along a": 2.35, "along b": 2.45, "along c": 2.35}, "birefringence_at_long_wavelengths": 0.054, "birefringence_at_589_nm": 0.101, "abbe_number": 7.8, "onset_of_direct_absorption_at_1_per_μm_eV": 2.86, "onset_above_band_gap_eV": 0.0, "onset_of_direct_absorption_at_10_per_μm_eV": 3.16, "direct_absorption_at_589_nm_per_μm": 0, "efficiency_of_an_ideal_solar_cell_0.5_μm_thick_by_direct_absorption_percent": 6.1}, "structure": {"cell": {"a": 4.922, "b": 6.966, "c": 14.838}, "sites": [["K", "2a", 0, 0, 0], ["Tl", "4i", 0, 0, 0.3333], ["I", "2d", 0.5, 0, 0.5], ["I", "4j", 0.5, 0, 0.1659]], "relaxed_in": "r²SCAN+rVV10", "starting_structure": "a calculated one from the Alexandria database"}, "ground_state": {"method": "r²SCAN+rVV10", "program": "dft", "energy_above_hull_meV_per_atom": 15, "magnetic_order": "none"}, "notes_on_the_results": {"notes": ["Every transition is moved up by 0.29 eV, which without the coupling would make the least direct gap 3.38 eV, as in HSE06. The coupling narrows r²SCAN's least direct gap by 0.52 eV, to 2.56 eV, which the shift makes 2.86 eV. It narrows r²SCAN's band gap by 0.43 eV, and the same change turns the 3.29 eV in HSE06 into 2.86 eV.", "The polarisations' onsets lie close together: their spread, from where one reaches 1 per μm to where all do, is 0.04 eV.", "Up to 10 eV, the mean ε₂, smoothed by 0.1 eV, has peaks of 7.2 at 4.3 eV and 4.4 at 7.3 eV.", "Sunlight (AM1.5G) offers 2.7 mA/cm² above the band gap of 2.86 eV, of which a film 500 nm thick on a mirror, with no reflection at its front, absorbs 2.6. With only the radiative loss of a perfect absorber with that gap, a film's efficiency would be 6.1%.", "Without the coupling, by the same functional and shift, absorption would reach 1 per μm at 3.38 eV, which is 0.09 eV above its band gap of 3.29 eV; the spread between polarisations would be 0.18 eV; the index at 589 nm would be 2.28; the Abbe number would be 11.7; a film's efficiency would be 1.7%."]}, "run_times": {"this_property": ["r²SCAN single point, 2 runs (6 atoms): 4 s (48 k-points) and 6 s (144 k-points) on 4 vCPUs (AMD EPYC).", "r²SCAN single point with band energies, 5 runs (6 atoms, 48 k-points): from 4 s (bands at 10 k-points) to 7 s (bands at 44 k-points) on 4 vCPUs (AMD EPYC), summing to 25 s.", "HSE06 single point with band energies (6 atoms, 48 k-points, bands at 4 k-points): 13 s on 16 vCPUs (AMD EPYC).", "r²SCAN+SOC single point with band energies (6 atoms, 48 k-points, with a search for the band edges over many further k-points): 9.1 min on 16 vCPUs (AMD EPYC).", "r²SCAN+SOC single point with independent-particle optics (6 atoms, 48 k-points, 3,072-point k-mesh for the optics, 172 bands): 5.4 min on 16 vCPUs (AMD EPYC).", "r²SCAN single point with independent-particle optics (6 atoms, 48 k-points, 3,072-point k-mesh for the optics, 86 bands): 37 s on 16 vCPUs (AMD EPYC).", "r²SCAN single point with independent-particle optics (6 atoms, 64 k-points, 32-point k-mesh for the optics, 86 bands, k·p interpolation between the k-points): 27 s on 4 vCPUs (AMD EPYC).", "Together these used 4.2 vCPU-hours."]}}